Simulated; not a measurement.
{"formula": "Ca2LaSbN", "space_group": "P4/mmm", "property": "Bader charges", "method": {"name": "r²SCAN, with Bader's analysis of the density", "program": "our DFT code", "known_error": "In our tests on over 100 crystals, our DFT code's and VASP's mean charges of an element differed by 0.01 e in the median, and by about 0.3 e at most, in perchlorates, where our DFT code's match a calculation with all the electrons."}, "notes": ["A Bader charge is not an oxidation state: in a salt it's usually smaller, and in an alloy it also counts how the atoms share the space.", "Our own script averages the atoms' charges, and gives any maximum of the density on a bond between two like atoms of a non-metal or metalloid to those atoms.", "Electrons between the atoms, as in an electride, count as an atom's unless the density has a maximum there.", "The values leave out spin–orbit coupling."], "values": {"mean_charges_e": {"Ca": 1.34, "La": 1.4, "Sb": -2.13, "N": -1.96}, "mean_basin_volumes_Å3": {"Ca": 14.6, "La": 23.9, "Sb": 49.3, "N": 18.1}}, "structure": {"cell": {"a": 4.901, "c": 5.013}, "sites": [["Ca", "2e", 0, 0.5, 0.5], ["La", "1a", 0, 0, 0], ["Sb", "1c", 0.5, 0.5, 0], ["N", "1b", 0, 0, 0.5]], "relaxed_in": "r²SCAN", "starting_structure": "a calculated one from the Alexandria database"}, "ground_state": {"method": "r²SCAN", "program": "our DFT code", "energy_above_hull_meV_per_atom": 58, "magnetic_order": "none"}, "run_times": {"this_property": ["Our DFT code, r²SCAN single point with Bader charges (5 atoms, 686 k-points): 11 s on 4 vCPUs (AMD EPYC)."]}}